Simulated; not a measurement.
{"material": "Pt₃Sn(111) on TaN-ended TaN(11−21) (ε-TaN structure)", "family": "metal films on ceramics with which they would react", "design": {"metal": "Pt3Sn(111)", "substrate": "epsilon-TaN(11-21):TaN"}, "interface": "Pt₃Sn(111) on TaN-ended TaN(11−21) (ε-TaN structure)", "metal_structure": "L1₂", "model": "A clean film on a clean face, at 0 K. It is strained to a common cell with at least six of its atoms to a layer, and never to a smaller one or a multiple of that, even where the two lattices match, so it usually meets the face at many different sites. The work of adhesion is the work to part them, or twice the metal's surface energy if that is less. The contact angle follows from it by the Young–Dupré equation.", "method": "r²SCAN+rVV10 with PAW at 450 eV, in the DFT code. The learned potential PET-MAD searched for the face's reconstruction and the film's placing, and DFT relaxed the lowest that it found, with the ceramic's lower half held and the film's outer layers rigid. There is no dipole correction. Each material's crystal and surface energy, and an insulator's band edges, were calculated once beforehand, and aren't among this design's timed runs.", "check_against_measurements": {"summary": "This method failed its check. On 45 pairs that would react, changes in the work of adhesion were 1.3 J/m² from those of liquid drops, mostly read at second hand, where 0.45 was allowed and predicting none gives 0.94. Under half of the large changes had the right sign. The drops' works were divided by 0.78, for temperature. A real drop lies on the products of its reaction, while this film lies on the unreacted crystal. The angle was not scored, and the height and any barrier are unchecked.", "properties": {}}, "warnings": ["This face's ending names its highest atoms, or an ionic crystal's highest cation, which needn't make up its whole outer plane.", "The film is perfectly ordered, and none of its elements is let gather at a face. Its contact angle is only formal."], "work_of_adhesion_J_per_m2": 2.97, "work_to_part_J_per_m2": 2.97, "work_to_part_before_sides_relax_J_per_m2": 3.77, "work_to_part_by_PET_MAD_J_per_m2": 2.3, "given_back_as_sides_relax_J_per_m2": {"film": 0.34, "ceramic": 0.47}, "contact_angle_degrees": 42, "metal_surface_energy_J_per_m2": 1.71, "ceramic_surface_energy_mean_of_both_faces_J_per_m2": 3.29, "first_layer_above_highest_ceramic_atom_angstrom": 2.21, "first_layer_to_nearest_ceramic_atom": {"Pt–Ta": {"least_angstrom": 2.56, "mean_angstrom": 2.74, "film_atoms": 15, "film_atoms_near_the_least": 14, "near_means_within_angstrom": 0.35}, "Pt–N": {"least_angstrom": 2.24, "mean_angstrom": 3.0, "film_atoms": 15, "film_atoms_near_the_least": 1, "near_means_within_angstrom": 0.35}, "Sn–Ta": {"least_angstrom": 2.85, "mean_angstrom": 3.01, "film_atoms": 5, "film_atoms_near_the_least": 5, "near_means_within_angstrom": 0.35}, "Sn–N": {"least_angstrom": 2.59, "mean_angstrom": 3.0, "film_atoms": 5, "film_atoms_near_the_least": 1, "near_means_within_angstrom": 0.35}}, "in_the_top_angstrom_of_a_cell_of_the_bare_face": "3 N and 3 Ta", "area_angstrom2": 140.0, "film_principal_strains": [0.0495, -0.0418], "angle_as_laid_between_film_shortest_in_plane_bond_and_face_shortest_repeat_degrees": 0.0, "k_mesh": [4, 1, 1], "crystals": ["TaN is indexed in P-62m, with a = 5.189 Å, c = 2.904 Å, as DFT relaxed it. It started from the Crystallography Open Database's entry 2106407, which PET-MAD relaxed first.", "Pt₃Sn is indexed in Pm-3m, with a = 4.010 Å, as DFT relaxed it. It started from the Crystallography Open Database's entry 1523555, which PET-MAD relaxed first."], "structure_relaxed_by_PET_MAD": {"cell_angstrom": [[5.946, 0.0, 0.0], [2.564, 23.544, 0.0], [0.0, 0.0, 29.339]], "elements": ["Ta", "Ta", "Ta", "Ta", "N", "N", "N", "N", "N", "N", "N", "N", "N", "N", "N", "N", "Ta", "Ta", "Ta", "Ta", "Ta", "Ta", "Ta", "Ta", "Ta", "Ta", "Ta", "Ta", "N", "N", "N", "N", "N", "N", "N", "N", "N", "N", "N", "N", "Ta", "Ta", "Ta", "Ta", "Ta", "Ta", "Ta", "Ta", "Ta", "Ta", "Ta", "Ta", "N", "N", "N", "N", "N", "N", "N", "N", "N", "N", "N", "N", "Ta", "Ta", "Ta", "Ta", "Ta", "Ta", "Ta", "Ta", "Ta", "Ta", "Ta", "Ta", "N", "N", "N", "N", "N", "N", "N", "N", "N", "N", "N", "N", "Ta", "Ta", "Ta", "Ta", "Ta", "Ta", "Ta", "Ta", "Ta", "Ta", "Ta", "Ta", "N", "N", "N", "N", "N", "N", "N", "N", "N", "N", "N", "N", "Ta", "Ta", "Ta", "Ta", "Ta", "Ta", "Ta", "Ta", "Pt", "Pt", "Pt", "Pt", "Pt", "Pt", "Pt", "Pt", "Pt", "Pt", "Pt", "Pt", "Pt", "Pt", "Pt", "Sn", "Sn", "Sn", "Sn", "Sn", "Pt", "Pt", "Pt", "Pt", "Pt", "Pt", "Pt", "Pt", "Pt", "Pt", "Pt", "Pt", "Pt", "Pt", "Pt", "Sn", "Sn", "Sn", "Sn", "Sn", "Pt", "Pt", "Pt", "Pt", "Pt", "Pt", "Pt", "Pt", "Pt", "Pt", "Pt", "Pt", "Pt", "Pt", "Pt", "Sn", "Sn", "Sn", "Sn", "Sn", "Pt", "Pt", "Pt", "Pt", "Pt", "Pt", "Pt", "Pt", "Pt", "Pt", "Pt", "Pt", "Pt", "Pt", "Pt", "Sn", "Sn", "Sn", "Sn", "Sn"], "positions_angstrom": [[4.178, 4.462, 6.257], [3.333, 10.348, 6.257], [2.487, 16.235, 6.257], [7.588, 22.121, 6.257], [1.261, 1.68, 6.33], [6.362, 7.566, 6.33], [5.516, 13.452, 6.33], [4.671, 19.338, 6.33], [4.218, 2.735, 5.5], [3.372, 8.621, 5.5], [2.526, 14.507, 5.5], [7.627, 20.393, 5.5], [3.668, 0.062, 6.574], [2.823, 5.948, 6.574], [1.977, 11.834, 6.574], [7.078, 17.72, 6.574], [5.208, 1.657, 6.729], [4.363, 7.543, 6.729], [3.517, 13.429, 6.729], [2.672, 19.315, 6.729], [0.792, 5.702, 6.825], [5.893, 11.588, 6.825], [5.048, 17.474, 6.825], [4.202, 23.36, 6.825], [2.24, 2.652, 7.735], [1.394, 8.538, 7.735], [6.495, 14.424, 7.735], [5.65, 20.31, 7.735], [5.058, 5.81, 8.11], [4.213, 11.696, 8.11], [3.367, 17.582, 8.11], [8.468, 23.468, 8.11], [4.017, 1.968, 8.535], [3.172, 7.854, 8.535], [2.326, 13.741, 8.535], [7.427, 19.627, 8.535], [1.384, 4.321, 8.486], [6.485, 10.207, 8.486], [5.64, 16.093, 8.486], [4.794, 21.979, 8.486], [5.268, 3.783, 8.735], [4.422, 9.669, 8.735], [3.577, 15.555, 8.735], [2.731, 21.441, 8.735], [3.004, 5.746, 8.731], [2.158, 11.632, 8.731], [7.259, 17.519, 8.731], [6.414, 23.405, 8.731], [0.846, 0.976, 9.685], [5.946, 6.862, 9.685], [5.101, 12.748, 9.685], [4.255, 18.634, 9.685], [3.654, 4.238, 10.134], [2.849, 10.139, 10.203], [1.977, 16.022, 10.151], [7.101, 21.914, 10.2], [2.608, 0.347, 10.42], [1.762, 6.256, 10.46], [6.867, 12.118, 10.415], [6.018, 18.024, 10.449], [5.923, 2.627, 10.423], [5.1, 8.49, 10.479], [4.236, 14.399, 10.421], [3.406, 20.268, 10.463], [1.569, 4.092, 10.654], [6.695, 9.95, 10.68], [5.834, 15.861, 10.652], [5.001, 21.726, 10.674], [3.8, 2.147, 10.645], [2.987, 8.027, 10.706], [2.111, 13.923, 10.645], [7.236, 19.803, 10.696], [4.524, 5.231, 11.675], [3.745, 11.16, 11.746], [2.848, 17.019, 11.697], [7.991, 22.939, 11.736], [2.241, 2.614, 12.1], [1.452, 8.512, 12.222], [6.5, 14.385, 12.102], [5.7, 20.283, 12.223], [6.308, 4.55, 12.353], [5.512, 10.371, 12.387], [4.631, 16.301, 12.356], [3.81, 22.156, 12.372], [4.394, 1.038, 12.336], [3.611, 6.885, 12.426], [2.706, 12.812, 12.334], [7.843, 18.673, 12.41], [6.073, 2.41, 12.535], [5.254, 8.271, 12.656], [4.385, 14.175, 12.531], [3.548, 20.059, 12.631], [2.346, 0.485, 12.549], [1.516, 6.365, 12.621], [6.609, 12.254, 12.536], [5.78, 18.121, 12.601], [3.175, 3.622, 13.627], [2.273, 9.528, 13.826], [7.406, 15.4, 13.642], [6.523, 21.288, 13.847], [0.616, 0.732, 13.74], [5.828, 6.675, 14.014], [4.867, 12.508, 13.71], [4.128, 18.452, 13.878], [4.965, 2.927, 14.198], [4.11, 8.831, 14.399], [3.258, 14.714, 14.19], [2.42, 20.565, 14.352], [2.218, 5.252, 14.236], [1.342, 11.262, 14.206], [6.451, 17.038, 14.246], [5.597, 23.021, 14.193], [6.083, 4.65, 14.525], [5.245, 10.656, 14.552], [4.336, 16.454, 14.516], [3.568, 22.381, 14.545], [4.632, 0.822, 14.501], [3.8, 6.606, 14.574], [2.901, 12.654, 14.484], [2.125, 18.353, 14.567], [1.309, 9.106, 16.335], [4.347, 4.607, 16.671], [4.199, 23.266, 16.988], [7.002, 18.604, 16.913], [4.224, 13.758, 16.862], [5.768, 11.394, 16.978], [2.722, 6.743, 16.985], [2.366, 25.43, 16.896], [5.48, 20.809, 16.335], [2.602, 16.138, 16.713], [4.439, 8.876, 16.658], [1.356, 4.227, 16.87], [7.354, 22.868, 16.713], [4.246, 18.325, 16.715], [1.447, 13.63, 16.663], [2.833, 11.221, 17.006], [6.006, 6.722, 16.987], [5.519, 25.59, 16.775], [2.766, 20.618, 16.953], [5.828, 15.95, 16.971], [4.247, 10.545, 19.206], [1.354, 5.822, 19.284], [6.915, 24.615, 19.186], [4.114, 19.998, 19.216], [1.212, 15.309, 19.215], [2.744, 12.962, 19.192], [5.779, 8.252, 19.179], [3.002, 3.509, 19.117], [2.639, 22.385, 19.242], [5.647, 17.674, 19.214], [1.305, 10.592, 19.223], [4.319, 5.928, 19.231], [3.979, 24.834, 19.246], [7.052, 20.084, 19.26], [4.156, 15.357, 19.211], [5.694, 13.006, 19.181], [2.756, 8.277, 19.188], [-0.158, 3.535, 19.143], [5.56, 22.324, 19.124], [2.668, 17.675, 19.086], [1.259, 12.257, 21.524], [4.314, 7.548, 21.524], [3.986, 26.383, 21.524], [7.042, 21.674, 21.524], [4.15, 16.966, 21.524], [2.786, 9.902, 21.524], [5.841, 5.194, 21.524], [5.514, 24.029, 21.524], [2.623, 19.32, 21.524], [5.678, 14.611, 21.524], [4.232, 12.257, 21.524], [1.34, 7.548, 21.524], [6.96, 26.383, 21.524], [4.068, 21.674, 21.524], [7.123, 16.966, 21.524], [5.76, 9.902, 21.524], [2.868, 5.194, 21.524], [2.541, 24.029, 21.524], [5.596, 19.32, 21.524], [2.704, 14.611, 21.524], [1.313, 9.118, 23.839], [4.368, 4.409, 23.839], [4.041, 23.244, 23.839], [7.096, 18.535, 23.839], [4.205, 13.826, 23.839], [5.732, 11.472, 23.839], [2.841, 6.763, 23.839], [2.514, 25.598, 23.839], [5.568, 20.89, 23.839], [2.677, 16.181, 23.839], [4.286, 9.118, 23.839], [1.395, 4.409, 23.839], [7.014, 23.244, 23.839], [4.123, 18.535, 23.839], [1.231, 13.826, 23.839], [2.759, 11.472, 23.839], [5.814, 6.763, 23.839], [5.487, 25.598, 23.839], [2.595, 20.89, 23.839], [5.65, 16.181, 23.839]]}, "structure_relaxed_by_DFT": {"cell_angstrom": [[5.946, 0.0, 0.0], [2.564, 23.544, 0.0], [0.0, 0.0, 29.339]], "elements": ["Ta", "Ta", "Ta", "Ta", "N", "N", "N", "N", "N", "N", "N", "N", "N", "N", "N", "N", "Ta", "Ta", "Ta", "Ta", "Ta", "Ta", "Ta", "Ta", "Ta", "Ta", "Ta", "Ta", "N", "N", "N", "N", "N", "N", "N", "N", "N", "N", "N", "N", "Ta", "Ta", "Ta", "Ta", "Ta", "Ta", "Ta", "Ta", "Ta", "Ta", "Ta", "Ta", "N", "N", "N", "N", "N", "N", "N", "N", "N", "N", "N", "N", "Ta", "Ta", "Ta", "Ta", "Ta", "Ta", "Ta", "Ta", "Ta", "Ta", "Ta", "Ta", "N", "N", "N", "N", "N", "N", "N", "N", "N", "N", "N", "N", "Ta", "Ta", "Ta", "Ta", "Ta", "Ta", "Ta", "Ta", "Ta", "Ta", "Ta", "Ta", "N", "N", "N", "N", "N", "N", "N", "N", "N", "N", "N", "N", "Ta", "Ta", "Ta", "Ta", "Ta", "Ta", "Ta", "Ta", "Pt", "Pt", "Pt", "Pt", "Pt", "Pt", "Pt", "Pt", "Pt", "Pt", "Pt", "Pt", "Pt", "Pt", "Pt", "Sn", "Sn", "Sn", "Sn", "Sn", "Pt", "Pt", "Pt", "Pt", "Pt", "Pt", "Pt", "Pt", "Pt", "Pt", "Pt", "Pt", "Pt", "Pt", "Pt", "Sn", "Sn", "Sn", "Sn", "Sn", "Pt", "Pt", "Pt", "Pt", "Pt", "Pt", "Pt", "Pt", "Pt", "Pt", "Pt", "Pt", "Pt", "Pt", "Pt", "Sn", "Sn", "Sn", "Sn", "Sn", "Pt", "Pt", "Pt", "Pt", "Pt", "Pt", "Pt", "Pt", "Pt", "Pt", "Pt", "Pt", "Pt", "Pt", "Pt", "Sn", "Sn", "Sn", "Sn", "Sn"], "positions_angstrom": [[4.178, 4.462, 6.257], [3.333, 10.348, 6.257], [2.487, 16.235, 6.257], [7.588, 22.121, 6.257], [1.261, 1.68, 6.33], [6.362, 7.566, 6.33], [5.516, 13.452, 6.33], [4.671, 19.338, 6.33], [4.218, 2.735, 5.5], [3.372, 8.621, 5.5], [2.526, 14.507, 5.5], [7.627, 20.393, 5.5], [3.668, 0.062, 6.574], [2.823, 5.948, 6.574], [1.977, 11.834, 6.574], [7.078, 17.72, 6.574], [5.208, 1.657, 6.729], [4.363, 7.543, 6.729], [3.517, 13.429, 6.729], [2.672, 19.315, 6.729], [0.792, 5.702, 6.825], [5.893, 11.588, 6.825], [5.048, 17.474, 6.825], [4.202, 23.36, 6.825], [2.24, 2.652, 7.735], [1.394, 8.538, 7.735], [6.495, 14.424, 7.735], [5.65, 20.31, 7.735], [5.058, 5.81, 8.11], [4.213, 11.696, 8.11], [3.367, 17.582, 8.11], [8.468, 23.468, 8.11], [4.017, 1.968, 8.535], [3.172, 7.854, 8.535], [2.326, 13.741, 8.535], [7.427, 19.627, 8.535], [1.384, 4.321, 8.486], [6.485, 10.207, 8.486], [5.64, 16.093, 8.486], [4.794, 21.979, 8.486], [5.268, 3.783, 8.735], [4.422, 9.669, 8.735], [3.577, 15.555, 8.735], [2.731, 21.441, 8.735], [3.004, 5.746, 8.731], [2.158, 11.632, 8.731], [7.259, 17.519, 8.731], [6.414, 23.405, 8.731], [0.846, 0.976, 9.685], [5.946, 6.862, 9.685], [5.101, 12.748, 9.685], [4.255, 18.634, 9.685], [3.652, 4.224, 10.109], [2.811, 10.105, 10.134], [1.958, 15.993, 10.108], [7.069, 21.881, 10.137], [2.616, 0.347, 10.438], [1.77, 6.243, 10.455], [6.87, 12.115, 10.433], [6.027, 18.015, 10.45], [5.926, 2.624, 10.448], [5.086, 8.499, 10.49], [4.232, 14.399, 10.442], [3.399, 20.277, 10.476], [1.576, 4.084, 10.656], [6.676, 9.953, 10.677], [5.83, 15.857, 10.649], [4.987, 21.729, 10.672], [3.807, 2.134, 10.655], [2.971, 8.016, 10.693], [2.109, 13.903, 10.646], [7.227, 19.792, 10.685], [4.541, 5.235, 11.64], [3.705, 11.12, 11.666], [2.848, 17.007, 11.635], [7.961, 22.897, 11.66], [2.258, 2.598, 12.097], [1.411, 8.492, 12.183], [6.505, 14.371, 12.088], [5.688, 20.268, 12.184], [6.323, 4.556, 12.346], [5.481, 10.434, 12.381], [4.63, 16.333, 12.345], [3.793, 22.211, 12.369], [4.455, 1.022, 12.348], [3.623, 6.9, 12.394], [2.763, 12.8, 12.328], [7.884, 18.674, 12.378], [6.091, 2.404, 12.561], [5.232, 8.293, 12.651], [4.396, 14.187, 12.547], [3.554, 20.075, 12.622], [2.367, 0.487, 12.568], [1.519, 6.354, 12.603], [6.621, 12.256, 12.56], [5.796, 18.122, 12.595], [3.217, 3.656, 13.591], [2.292, 9.552, 13.731], [7.444, 15.414, 13.6], [6.57, 21.317, 13.767], [0.72, 0.845, 13.885], [5.848, 6.711, 13.968], [4.966, 12.645, 13.831], [4.19, 18.522, 13.891], [5.008, 2.946, 14.191], [4.114, 8.854, 14.37], [3.3, 14.759, 14.174], [2.461, 20.593, 14.316], [2.233, 5.29, 14.189], [1.365, 11.268, 14.2], [6.478, 17.067, 14.215], [5.627, 23.035, 14.171], [6.098, 4.68, 14.523], [5.252, 10.714, 14.547], [4.36, 16.516, 14.511], [3.605, 22.423, 14.54], [4.68, 0.84, 14.52], [3.804, 6.629, 14.558], [2.928, 12.683, 14.467], [2.166, 18.37, 14.534], [1.353, 9.207, 16.433], [4.313, 4.689, 16.635], [4.32, 23.349, 16.938], [7.108, 18.674, 16.868], [4.308, 13.902, 16.792], [5.829, 11.506, 16.953], [2.741, 6.853, 16.954], [2.369, 25.528, 16.827], [5.596, 20.877, 16.422], [2.665, 16.221, 16.684], [4.509, 8.936, 16.577], [1.351, 4.322, 16.871], [7.487, 22.926, 16.689], [4.398, 18.319, 16.719], [1.548, 13.658, 16.624], [2.976, 11.274, 16.946], [6.034, 6.78, 16.923], [5.492, 25.724, 16.651], [2.897, 20.643, 16.87], [5.942, 16.012, 16.942], [4.341, 10.584, 19.166], [1.423, 5.87, 19.251], [6.962, 24.639, 19.078], [4.185, 20.005, 19.168], [1.288, 15.308, 19.171], [2.845, 13.016, 19.119], [5.86, 8.309, 19.113], [3.075, 3.566, 19.062], [2.75, 22.442, 19.182], [5.765, 17.725, 19.189], [1.372, 10.664, 19.162], [4.365, 6.002, 19.172], [4.003, 24.928, 19.18], [7.103, 20.192, 19.196], [4.18, 15.46, 19.151], [5.723, 13.072, 19.187], [2.827, 8.339, 19.182], [-0.119, 3.605, 19.137], [5.594, 22.383, 19.116], [2.693, 17.752, 19.093], [1.316, 12.288, 21.475], [4.372, 7.579, 21.475], [4.044, 26.414, 21.475], [7.099, 21.705, 21.475], [4.208, 16.996, 21.475], [2.844, 9.933, 21.475], [5.899, 5.224, 21.475], [5.572, 24.06, 21.475], [2.68, 19.351, 21.475], [5.735, 14.642, 21.475], [4.29, 12.288, 21.475], [1.398, 7.579, 21.475], [7.018, 26.414, 21.475], [4.126, 21.705, 21.475], [7.181, 16.996, 21.475], [5.817, 9.933, 21.475], [2.926, 5.224, 21.475], [2.599, 24.06, 21.475], [5.654, 19.351, 21.475], [2.762, 14.642, 21.475], [1.371, 9.148, 23.79], [4.426, 4.439, 23.79], [4.099, 23.275, 23.79], [7.154, 18.566, 23.79], [4.262, 13.857, 23.79], [5.79, 11.503, 23.79], [2.898, 6.794, 23.79], [2.571, 25.629, 23.79], [5.626, 20.92, 23.79], [2.735, 16.212, 23.79], [4.344, 9.148, 23.79], [1.453, 4.439, 23.79], [7.072, 23.275, 23.79], [4.181, 18.566, 23.79], [1.289, 13.857, 23.79], [2.817, 11.503, 23.79], [5.872, 6.794, 23.79], [5.544, 25.629, 23.79], [2.653, 20.92, 23.79], [5.708, 16.212, 23.79]]}, "notes_on_the_results": {"warnings": ["By PET-MAD's energies of known phases, these two would react, by 0.09 eV an atom. This is their contact before any new phase has grown."]}, "run_times": ["search of a film's placings with PET-MAD (200 atoms): 129 s on 16 vCPUs (Intel Xeon).", "r²SCAN+rVV10 relaxation of a slab, 5 runs (80 to 200 atoms): 67 to 1,390 s each on 16 vCPUs (AMD EPYC, Intel Xeon)."]}